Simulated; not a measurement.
{"formula": "C12H16Cs2N12O16Zn", "space_group": "C2/m", "property": "refractive index and optical absorption", "method": {"name": "r²SCAN+rVV10 by independent particles, moved to HSE06's gap, without excitons, local fields, phonons or spin–orbit coupling", "program": "dft", "known_error": "In our tests on 54 crystals with direct gaps over 1.2 eV, it missed the refractive index measured below the gap by 3% on average, while Abbe numbers were about a quarter too high, and absorption near the edge was often only half the measured."}, "notes": ["Local fields, which are strong in a molecule or a molecular ion, would lower the index most along its bonds, and can halve the birefringence, though they hardly changed a carbonate's.", "The onsets share the error of HSE06's gap. In our tests on 19 crystals other than halides to which it gave over 6 eV, HSE06 missed the measured gap, mostly an edge of absorption, by 0.65 eV on average, and was usually too narrow.", "The remaining notes are on the crystal's structure and ground state.", "The gap in r²SCAN+rVV10 is typically 20 to 30% too narrow, by our tests."], "structure": {"cell": {"a": 11.307, "b": 16.412, "c": 6.831, "beta": 104.55}, "sites": [["Cs", "4i", 0.3326, 0, 0.6688], ["Zn", "2a", 0, 0, 0], ["C", "4g", 0, 0.3073, 0], ["C", "4h", 0, 0.318, 0.5], ["C", "8j", 0.0998, 0.1882, 0.6025], ["C", "8j", 0.1011, 0.1774, 0.0959], ["O", "4g", 0, 0.3817, 0], ["O", "4h", 0, 0.3925, 0.5], ["O", "4i", 0.0601, 0, 0.3169], ["O", "4i", 0.1858, 0, -0.0003], ["O", "8j", 0.1934, 0.1537, 0.7016], ["O", "8j", 0.1974, 0.1431, 0.1877], ["N", "4g", 0, 0.1355, 0], ["N", "4h", 0, 0.1466, 0.5], ["N", "8j", 0.0982, 0.2726, 0.5988], ["N", "8j", 0.0992, 0.2615, 0.0948], ["H", "8j", 0.0334, 0.0488, 0.3778], ["H", "8j", 0.1747, 0.3038, 0.6781], ["H", "8j", 0.1781, 0.2923, 0.1678], ["H", "8j", 0.2111, 0.0484, 0.0847]], "relaxed_in": "r²SCAN+rVV10", "starting_structure": "a measured one from the Crystallography Open Database"}, "values": {"refractive_index_at_long_wavelengths": 1.66, "electronic_permittivity": 2.76, "refractive_index_at_589_nm": 1.68, "refractive_index_at_589_nm_by_polarisation": {"at 21° from c": 1.46, "along b": 1.77, "at 35° from a": 1.8}, "birefringence_at_long_wavelengths": 0.312, "birefringence_at_589_nm": 0.333, "abbe_number": 44, "onset_of_direct_absorption_at_1_per_μm_eV": 6.38, "onset_above_band_gap_eV": 0.21, "onset_of_direct_absorption_at_10_per_μm_eV": 6.53, "direct_absorption_at_589_nm_per_μm": 0, "efficiency_of_an_ideal_solar_cell_0.5_μm_thick_by_direct_absorption_percent": 0.0}, "ground_state": {"method": "r²SCAN+rVV10", "program": "dft", "energy_above_hull_meV_per_atom": 4, "magnetic_order": "none"}, "notes_on_the_results": {"notes": ["Every transition is moved up by 1.18 eV, which makes the least direct gap 6.17 eV, as in HSE06. That is also its band gap.", "The transition across r²SCAN+rVV10's least direct gap, at Γ, is forbidden or nearly so: its Kane energy 2|p|²/m is under 0.01 eV. The first transition at that point whose mean Kane energy is 1 eV or more lies 0.39 eV higher.", "Some polarisation reaches 1 per μm at 6.35 eV, and at 6.48 eV all of them do, a spread of 0.14 eV. The first polarisation lies at 38° from a and the last along b, 90° apart.", "Up to 13 eV, the mean ε₂, smoothed by 0.1 eV, has a peak of 5.5 at 7.7 eV."]}, "run_times": {"this_property": ["HSE06 single point with band energies (59 atoms, 12 k-points, bands at 4 k-points): 27 s on 16 vCPUs (AMD EPYC).", "r²SCAN+rVV10 single point with independent-particle optics (59 atoms, 36 k-points, 271 bands, k·p interpolation between the k-points): 61 s on 16 vCPUs (AMD EPYC).", "r²SCAN+rVV10 single point with independent-particle optics (59 atoms, 36 k-points, 1 k-point for the optics, 98 empty bands): 43 s on 16 vCPUs (AMD EPYC).", "Together these used 35 vCPU-minutes."]}}